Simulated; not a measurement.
{"formula": "YMgZn", "space_group": "P-62m", "property": "phonon-limited electrical resistivity", "method": {"name": "Harmonic phonons and their coupling to the electrons by linear response in r²SCAN, without spin–orbit coupling, and then the Boltzmann equation, whose result our own script scales to the converged plasma energy", "program": "dft", "known_error": "In our tests it gave 0.35 to 1.6 times the measured resistivities of 37 compounds, and typically 0.85 times."}, "notes": ["The mesh of phonons stands for a supercell 12 Å wide. The electrons' smearing of 0.4 eV, with which the phonons were calculated, can hide a weak charge-density wave. For the sums over the Fermi surface, the phonons and their coupling were interpolated onto a much denser mesh.", "The resistivity that is given without an axis is the inverse of the conductivity's mean over directions, the mean free path is a mean too, and the plasma energy a root mean square.", "In our tests on 20 superconductors, λ in r²SCAN was typically 1.5 times the value inferred from experiment."], "caution": "Some of these results are doubtful; see the notes after them.", "values": {"resistivity_300K_microohm_cm": 46, "resistivity_by_axis_300K_microohm_cm": {"a": 80, "c": 25}, "resistivity_rise_300K_percent_per_K": 0.35, "resistivity_77K_microohm_cm": 8.4, "resistivity_of_8nm_wire_along_best_of_three_axes_300K_microohm_cm": 31, "current_weighted_mean_free_path_300K_nm": 4.1, "drude_lifetime_300K_fs": 8.8, "electronic_thermal_conductivity_by_wiedemann_franz_300K_W_per_m_K": 16, "plasma_energy_eV": 3.5, "plasma_energy_by_axis_eV": {"a": 2.6, "c": 4.8}, "root_mean_square_fermi_speed_1e6_m_per_s": 0.38, "states_of_both_spins_at_fermi_level_per_eV_per_atom": 0.74, "electron_phonon_coupling_lambda": 0.46, "transport_electron_phonon_coupling": 0.5, "phonon_energy_below_which_half_of_the_transport_coupling_lies_meV": 13, "phonon_energy_below_which_half_of_the_resistivity_at_77K_lies_meV": 11}, "structure": {"cell": {"a": 7.584, "c": 4.088}, "sites": [["Y", "3f", 0.4134, 0, 0], ["Mg", "3g", 0.7541, 0, 0.5], ["Zn", "1a", 0, 0, 0], ["Zn", "2d", "1/3", "2/3", 0.5]], "relaxed_in": "r²SCAN", "starting_structure": "a calculated one from the Materials Project"}, "ground_state": {"method": "r²SCAN", "program": "dft", "energy_above_hull_meV_per_atom": 0, "magnetic_order": "none"}, "notes_on_the_results": {"notes": ["In μΩ cm, the resistivity is 1207 times the transport coupling, λ_tr, over the square of the plasma energy in eV, times 0.97 for how fully 300 K excites the phonons, and times 0.96 for the rest: the current favours the states that scatter least, and the bands change within kT of the Fermi level. The rise with temperature and the value at 77 K are by Ziman's formula, which at 77 K lay 10 to 80% above the full Boltzmann equation in our tests.", "The wire is a square one along c, the best of three directions at right angles, whose walls scatter every electron diffusely. Wires in other directions may differ: in our two tests on cubic metals, they gave up to 7% more in NiAl, and about twice as much in ReO₃.", "The mean free path isn't scaled to the converged plasma energy, and its convergence with the mesh for the Fermi surface wasn't checked. With an eighth of the points on the mesh for the Fermi surface, the resistivity comes out within 1%, and the wire's differs by under 1%. The full mesh's density of states is within 3% of the converged one. The phonons' own mesh wasn't refined. At q = (0, 0, 0.5) and q = (0.5, 0, 0.5) in the reciprocal axes of the cell that is given, where a distortion would double the primitive cell, the phonons are merely interpolated, so an instability there could be missed."]}, "run_times": {"this_property": ["r²SCAN single point, 2 runs (9 atoms): 6 s (54 k-points) and 18 s (588 k-points) on 4 vCPUs (AMD EPYC).", "r²SCAN relaxation (9 atoms, 225 k-points, 3 steps): 14 s on 4 vCPUs (AMD EPYC).", "r²SCAN DFPT electron–phonon coupling with its ground state, Boltzmann resistivity and Eliashberg equations (9 atoms, 324 k-points, 12-point q-mesh, 6,144-point fine k- and q-mesh): 12 min on 60 vCPUs (Intel Xeon).", "Together these used 12 vCPU-hours."]}}